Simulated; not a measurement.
{"formula": "Ni6InSb", "space_group": "Pmm2", "property": "band gap", "method": {"name": "HSE06, without phonons or spin–orbit coupling", "program": "dft", "known_error": "In our tests HSE06 closed several narrow gaps, of up to 0.3 eV, and an optical one of 0.75 eV. A zero can also be false where the real crystal has a lower symmetry."}, "caution": "The crystal's structure or ground state is in some doubt; see the notes after the results.", "values": {"band_gap_eV": 0.0, "band_gap_with_spin_orbit_eV": null}, "structure": {"cell": {"a": 4.225, "b": 5.29, "c": 4.486}, "sites": [["Ni", "1a", 0, 0, 0], ["Ni", "1d", 0.5, 0.5, 0.3951], ["Ni", "2g", 0, 0.247, 0.5224], ["Ni", "2h", 0.5, 0.2432, 0.8621], ["In", "1b", 0, 0.5, 0.0204], ["Sb", "1c", 0.5, 0, 0.3627]], "relaxed_in": "r²SCAN", "starting_structure": "a calculated one, made by putting other elements into a structure from the Materials Project or the Crystallography Open Database and relaxing it with the learned potential PET-OMat"}, "ground_state": {"method": "r²SCAN", "program": "dft", "energy_above_hull_meV_per_atom": 40, "band_gap_eV": 0.0, "band_gap_with_spin_orbit_eV": 0.0, "magnetic_order": "none"}, "notes_on_the_results": {"notes": ["HSE06 with spin–orbit coupling wasn't run, since so plain a metal would have no gap with it either.", "The remaining notes are on the crystal's structure and ground state.", "Another structure of this formula, one from Alexandria in space group P4/mmm, lies 5 meV per atom below the crystal."]}, "run_times": {"this_property": ["HSE06 single point with band energies (8 atoms, 180 k-points, bands at 9 k-points): 31 s on 16 vCPUs (AMD EPYC)."]}}